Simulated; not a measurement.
{"formula": "NaLiZn3O4", "space_group": "Cm", "property": "band gap", "method": {"name": "HSE06, without phonons or spin–orbit coupling, but for the values that name the coupling", "program": "dft", "known_error": "In our tests on 31 oxides and halides of Zn, Cd, Ga, In, Ge, Sn or Sb, HSE06's gap was nearly always narrower than the measured one, by 0.55 eV on average."}, "structure": {"cell": {"a": 10.707, "b": 3.242, "c": 7.788, "beta": 130.87}, "sites": [["Na", "2a", 0, 0, 0], ["Li", "2a", 0.4339, 0, 0.6472], ["Zn", "2a", 0.1682, 0, 0.8072], ["Zn", "2a", 0.7015, 0, 0.4865], ["Zn", "2a", 0.8796, 0, 0.2458], ["O", "2a", 0.2722, 0, 0.6814], ["O", "2a", 0.4758, 0, 0.2124], ["O", "2a", 0.6535, 0, 0.9393], ["O", "2a", 0.9025, 0, 0.5111]], "relaxed_in": "r²SCAN", "starting_structure": "a calculated one, made by putting other elements into a structure from the Materials Project or the Crystallography Open Database and relaxing it with the learned potential PET-OMat"}, "values": {"band_gap_eV": 3.13, "gap_type": "direct", "valence_top_at": "Γ", "conduction_bottom_at": "Γ", "least_direct_gap_eV": 3.13, "band_gap_with_spin_orbit_eV": 3.12}, "ground_state": {"method": "r²SCAN", "program": "dft", "energy_above_hull_meV_per_atom": 10, "band_gap_eV": 1.94, "magnetic_order": "none"}, "notes_on_the_results": {"notes": ["The gap with spin–orbit coupling is HSE06's, less the 0.01 eV that the coupling takes from the gap in r²SCAN on this structure."]}, "run_times": {"this_property": ["HSE06 single point with band energies (9 atoms, 108 k-points, bands at 2 k-points): 17 s on 16 vCPUs (Intel Xeon).", "r²SCAN+SOC single point with band energies (9 atoms, 108 k-points, with a search for the band edges over many further k-points): 21 s on 16 vCPUs (Intel Xeon).", "Together these used 10 vCPU-minutes.", "Of these, the runs added for a study of the band edges with spin–orbit coupling (methods run: r²SCAN+SOC) used 5.6 vCPU-minutes.", "A calculation may also rest on runs that weren't added for it."]}}